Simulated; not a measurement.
{"formula": "Ni7AlAs2Te2", "space_group": "I4/mmm", "property": "Bader charges", "method": {"name": "r²SCAN, with Bader's analysis of the density", "program": "our DFT code", "known_error": "In our tests on over 100 crystals, our DFT code's and VASP's mean charges of an element differed by 0.01 e in the median, and by about 0.3 e at most, in perchlorates, where our DFT code's match a calculation with all the electrons."}, "notes": ["Sites are numbered by element in the order of the structure's list, and are given only where an element's atoms differ by 0.05 e or more.", "A Bader charge is not an oxidation state: in a salt it's usually smaller, and in an alloy it also counts how the atoms share the space.", "Our own script averages the atoms' charges, and gives any maximum of the density on a bond between two like atoms of a non-metal or metalloid to those atoms.", "Electrons between the atoms, as in an electride, count as an atom's unless the density has a maximum there.", "The values leave out spin–orbit coupling."], "values": {"mean_charges_e": {"Ni": -0.24, "Al": 1.97, "As": -0.16, "Te": 0.0}, "charges_of_unlike_sites_e": {"Ni1": -0.51, "Ni2": 0.08, "Ni3": -0.33}, "mean_basin_volumes_Å3": {"Ni": 12.8, "Al": 5.5, "As": 19.7, "Te": 24.0}}, "structure": {"cell": {"a": 3.65, "c": 27.405}, "sites": [["Ni", "2a", 0, 0, 0], ["Ni", "4e", 0, 0, 0.1988], ["Ni", "8g", 0, 0.5, 0.0624], ["Al", "2b", 0, 0, 0.5], ["As", "4e", 0, 0, 0.1136], ["Te", "4e", 0, 0, 0.2926]], "relaxed_in": "r²SCAN", "starting_structure": "a calculated one from the Alexandria database"}, "ground_state": {"method": "r²SCAN", "program": "our DFT code", "energy_above_hull_meV_per_atom": 49, "magnetic_order": "none"}, "run_times": {"this_property": ["Our DFT code, r²SCAN single point with Bader charges (12 atoms, 484 k-points): 51 s on 4 vCPUs (AMD EPYC)."]}}